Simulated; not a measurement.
{"formula": "LaAu3Al2", "space_group": "Cmmm", "property": "Mössbauer parameters", "of": {"nucleus": "197Au"}, "method": {"name": "r²SCAN", "program": "dft", "known_error": "Those of linear gold(I) were 11 to 38% too small, and those of square-planar gold(III) up to 1.9 mm/s off, most of all where the measured one is near zero."}, "notes": ["Spin–orbit coupling is left out, which can move the gradients at and beside Au. In our tests it moved some heavy elements' by next to nothing, and Bi's in Bi₂Se₃ by over half.", "The line was fitted to shifts from −1.47 to +2.45 mm/s, so one outside that range may be further off."], "caution": "The crystal's structure or ground state is in some doubt; see the notes after the results.", "values": {"sites": {"Au1": {"isomer_shift_mm_per_s": null, "quadrupole_splitting_mm_per_s": -1.02, "Vzz_1e21_V_per_m2": -8.77, "asymmetry": 0.77, "Vzz_axis": "along c"}, "Au2": {"isomer_shift_mm_per_s": null, "quadrupole_splitting_mm_per_s": -1.53, "Vzz_1e21_V_per_m2": -14.2, "asymmetry": 0.24, "Vzz_axis": "along c"}}}, "structure": {"cell": {"a": 5.449, "b": 9.869, "c": 4.439}, "sites": [["La", "2a", 0, 0, 0], ["Au", "2c", 0.5, 0, 0.5], ["Au", "4i", 0, 0.3177, 0], ["Al", "4f", 0.25, 0.25, 0.5]], "relaxed_in": "r²SCAN", "starting_structure": "a guess, made by putting other elements into another crystal's structure, and relaxing or resizing it with learned potentials"}, "ground_state": {"method": "r²SCAN", "program": "dft", "energy_above_hull_meV_per_atom": 58, "magnetic_order": "none"}, "notes_on_the_results": {"notes": ["The parameters are for atoms at rest. Velocities are for the γ ray of 77.3 keV. The splitting has the sign of eQVzz, for the ground level's tabulated quadrupole moment Q of +547 mb (Stone, IAEA, INDC(NDS)-0833, 2021). A site's number counts its element's sites in the structure's order.", "At Au1 the isomer shift comes out as +2.54 mm/s.", "At Au2 the isomer shift comes out as +3.58 mm/s.", "By Löwdin's projections in the DFT code, Au1's d orbitals hold 9.63 electrons, and dxy + dx²−y² − (dxz + dyz)/2 − dz² is −0.04, with z along the axis of Vzz; Au2's d orbitals hold 9.60 electrons, and dxy + dx²−y² − (dxz + dyz)/2 − dz² is +0.04, with z along the axis of Vzz. These counts move charge from anions to cations, so they compare only between sites with like neighbours, and to about 0.03 electron. A positive imbalance makes Vzz more positive, but uneven p orbitals, which aren't counted, often outweigh it.", "The isomer shift is against a source in Pt, from the density at the nucleus by a straight line that is fitted to the measured shifts of 12 sites. It misses those by nearly a fifth of their range, so the shift isn't given as a value.", "The remaining notes are on the crystal's structure and ground state.", "The crystal lies 58 meV per atom above another structure of this formula, one built by analogy with a form of SrAu₃Al₂, in space group Pnma."]}, "run_times": {"this_property": ["r²SCAN single point with electric field gradients (6 atoms, 3,240 k-points): 2.1 min on 4 vCPUs (Intel Xeon).", "r²SCAN single point with electric field gradients on a coarser k-mesh as a check (6 atoms, 1,536 k-points): 21 s on 4 vCPUs (Intel Xeon).", "r²SCAN single point (6 atoms, 768 k-points): 29 s on 4 vCPUs (Intel Xeon).", "Together these used 12 vCPU-minutes."]}}